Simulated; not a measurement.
{"formula": "BaFeSi4O10", "space_group": "P4/ncc", "property": "relaxed structure and ground state", "method": {"name": "r²SCAN+D4", "program": "dft", "in_general": "The crystal is relaxed with density functional theory in a plane-wave PAW code, using r²SCAN+D4, with spin. That is r²SCAN, a meta-GGA functional, with the D4 correction for dispersion forces. DFT starts from a learned potential's guess (PET-MAD or PET-OMat) where that lies near the starting structure, and from the starting structure too where the guess goes far. A few collinear magnetic orders are tried wherever a moment survives, and the relaxation keeps the starting symmetry unless such an order lowers it. All this is at 0 K, for perfectly ordered crystals, without zero-point energy, spin–orbit coupling or a Hubbard U. D4 adds an attraction between pairs of atoms, whose strength goes by their elements, their numbers of neighbours and their estimated charges, and a term for triples. For many elements the pairs' strength can change abruptly with the number of neighbours, which put steps of up to 40 meV per atom in the energies of their measured crystals as we scaled the cells. Such steps turned up with Be, Na, Mg, K, Ca, Cr, Mn, Fe, Co, Ni, Rb, Sr, Tc, Ru, Pd, In, Sn, Cs, Ba, Eu, Re, Os, Tl and Pb, though seldom with some of them. Smaller ones, of up to about 7 meV per atom, also turned up with some of the other elements, most often Mo and W."}, "notes": ["The dispersion term of r²SCAN+D4 can change abruptly with an atom's number of neighbours. As we scaled measured crystals' cells, this put steps of up to 39 meV per atom in the energies of some with Fe, and of up to 10 meV per atom in the energies of some with Ba. We didn't check this crystal or its elements' references for such a step. One could make its cell and energy wrong."], "structure": {"origin_choice": 2, "cell": {"a": 7.52, "c": 16.121}, "sites": [["Ba", "4b", 0.75, 0.25, 0], ["Fe", "4c", 0.25, 0.25, 0.0911], ["Si", "16g", 0.0173, 0.0657, 0.3459], ["O", "8f", 0.5288, 0.4712, 0.25], ["O", "16g", 0.0024, 0.2209, 0.8635], ["O", "16g", 0.0254, 0.1139, 0.0897]], "relaxed_in": "r²SCAN+D4", "starting_structure": "a measured one from the Crystallography Open Database", "before_relaxation": {"space_group": "P4/ncc", "origin_choice": 2, "cell": {"a": 7.516, "c": 16.077}, "sites": [["Ba", "4b", 0.75, 0.25, 0], ["Fe", "4c", 0.25, 0.25, 0.092], ["Si", "16g", 0.0191, 0.0646, 0.3452], ["O", "8f", 0.5258, 0.4742, 0.25], ["O", "16g", 0.0025, 0.2223, 0.8623], ["O", "16g", 0.0254, 0.1085, 0.09]]}}, "values": {"volume_Å3_per_atom": 14.24, "density_g_per_cm3": 3.39, "formation_energy_eV_per_atom": -2.917, "band_gap_eV": 2.1, "least_direct_gap_eV": 2.1, "magnetic_order": "antiferromagnetic", "net_spin_moment_μB_per_formula_unit": 0.0, "largest_atomic_spin_moment_μB": 3.42}, "measured": ["Measured at an unlisted temperature: a = 7.516 Å and c = 16.077 Å (Hazen and Burnham, American Mineralogist 59, 1166, 1974; COD 9000418). The relaxed volume is 0.4% larger. In the measured cell, the relaxed fractional coordinates put every atom within 0.05 Å of its measured place."], "notes_on_the_results": {"notes": ["Relaxed BaFeSi₄O₁₀: space group P4/ncc, 64 atoms in the primitive cell, 14.24 Å³ per atom, 3.39 g/cm³", "Neighbours: Ba has 8 O (4 at 2.73 and 4 at 2.91 Å) [4 more O at 3.53 Å]. Fe has 4 O at 1.97 Å [FeO₄ square]. Si has 4 O (1 at 1.59, 1 at 1.61 and 2 at 1.63 Å) [SiO₄ tetrahedron, angles 105 to 115°]. O1 has 2 Si at 1.61 Å (177° apart). O2 has 2 Si at 1.63 Å (151° apart) and 1 Ba at 2.91 Å. O3 has 1 Si at 1.59 Å, 1 Fe at 1.97 Å (Si–O–Fe 133°) and 1 Ba at 2.73 Å. The shortest Si–Si distance is 3.16 Å, Fe–Si 3.27 Å and Ba–Si 3.48 Å.", "Formation energy: −2.917 eV per atom, from bcc Ba (space group Im-3m), ferromagnetic bcc Fe (space group Im-3m), Si (space group Fd-3m) and O₂ molecules.", "Magnetism: undecided, since the lowest states are too close to rank with confidence. One has a net moment of 4.0 μB per formula unit, and the results here are for another, which is antiferromagnetic, with no net moment. Spins are parallel out to 6.07 Å, and opposed in all of the Fe–Fe pairs at 7.38 Å and in none at 7.52 Å. The spins form (001) layers 2.9 to 5.1 Å apart, two up and two down. The moments within atomic spheres, whose radii are about 0.4 of each atom's shortest bond and so grow with it, are Fe ±3.42, O3 ±0.05 μB. With these spins parallel, the net moment is 4.00 μB per formula unit, which counts the spin outside the spheres too.", "This is the lowest state found from seven collinear starts. On the structure relaxed from parallel spins, rougher runs with fewer k-points give the states these energies in meV per Fe, by the share of Fe–Fe pairs that are opposed: this order (none at 6.07 Å and all at 7.38 Å), −0.2; half at 6.07 Å and half at 7.38 Å, −0.1; parallel, 0; all at 6.07 Å and all at 7.38 Å, +0.1. With the full k-points, and relaxed only where that promised a gain, this state lies 0.2 meV per Fe below parallel spins. Relaxing this order promised next to no gain, so its structure is the one to which the parallel start relaxed. The list leaves out further states, from +0.2 up.", "Band gap (r²SCAN+D4): 2.10 eV, direct, at a point near k = (0.37, 0.21, 0.25). The valence bands are as high at A, to within 0.01 eV. The conduction bands are as low at R, to within 0.01 eV. Here k is in the reciprocal axes of the conventional cell."]}, "run_times": {"this_calculation": ["The learned potential PET-OMat, first guess at the structure, which DFT may not use (64 atoms): 10 s on 4 vCPUs (AMD EPYC).", "r²SCAN+D4 single point, 9 runs (spin-polarised): from 9 s (64 atoms, 8 k-points, light settings) to 47 s (64 atoms, 75 k-points) on 16 vCPUs (AMD EPYC), summing to 3.4 min.", "r²SCAN+D4 single point (64 atoms, 8 k-points, light settings): 15 s on 4 vCPUs (AMD EPYC).", "r²SCAN+D4 relaxation (64 atoms, 18 k-points, spin-polarised, 6 steps): 53 s on 16 vCPUs (AMD EPYC).", "r²SCAN+D4 single point with band energies, 2 runs (64 atoms, 75 k-points, spin-polarised): 47 s (bands at 20 k-points) and 52 s (bands at 18 k-points) on 16 vCPUs (AMD EPYC).", "Together these used 97 vCPU-minutes."]}}